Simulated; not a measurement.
{"formula": "Ca3Mg2Sn4", "space_group": "C2/m", "property": "Bader charges", "method": {"name": "r²SCAN, with Bader's analysis of the density", "program": "our DFT code", "known_error": "In our tests on over 100 crystals, our DFT code's and VASP's mean charges of an element differed by 0.01 e in the median, and by about 0.3 e at most, in perchlorates, where our DFT code's match a calculation with all the electrons."}, "notes": ["Sites are numbered by element in the order of the structure's list, and are given only where an element's atoms differ by 0.05 e or more.", "A Bader charge is not an oxidation state: in a salt it's usually smaller, and in an alloy it also counts how the atoms share the space.", "Our own script averages the atoms' charges, and gives any maximum of the density on a bond between two like atoms of a non-metal or metalloid to those atoms.", "Electrons between the atoms, as in an electride, count as an atom's unless the density has a maximum there.", "The values leave out spin–orbit coupling."], "values": {"mean_charges_e": {"Ca": 1.38, "Mg": 1.44, "Sn": -1.75}, "charges_of_unlike_sites_e": {"Sn1": -2.15, "Sn2": -1.36}, "mean_basin_volumes_Å3": {"Ca": 16.2, "Mg": 8.2, "Sn": 47.1}}, "structure": {"cell": {"a": 12.593, "b": 4.616, "c": 9.121, "beta": 107.09}, "sites": [["Ca", "2a", 0, 0, 0], ["Ca", "4i", 0.3896, 0, 0.2991], ["Mg", "4i", 0.3004, 0, 0.6252], ["Sn", "4i", 0.0735, 0, 0.3972], ["Sn", "4i", 0.296, 0, 0.9362]], "relaxed_in": "r²SCAN", "starting_structure": "a calculated one from the Alexandria database"}, "ground_state": {"method": "r²SCAN", "program": "our DFT code", "energy_above_hull_meV_per_atom": 43, "magnetic_order": "none"}, "run_times": {"this_property": ["Our DFT code, r²SCAN single point with Bader charges (9 atoms, 432 k-points): 14 s on 16 vCPUs (AMD EPYC)."]}}